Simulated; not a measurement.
{"formula": "RbTmZnTe3", "space_group": "Cmcm", "property": "effective masses", "method": {"name": "r²SCAN+rVV10 without spin–orbit coupling or phonons, as the bare bands' conductivity masses, averaged over each edge's carriers at 300 K", "program": "Our DFT code and BoltzTraP2 26.3.1", "known_error": "We have no test with 4f electrons in the core, and in our tests against HSE06 with spin–orbit coupling, r²SCAN's mean masses were 8% off for the electrons of 12 semiconductors and 13% off for the holes of nine, which were mostly too light."}, "notes": ["A carrier's mass is the harmonic mean over directions.", "The distance to the next band is the least at one k-point, among the states within 0.1 eV of the edge.", "Spin–orbit coupling on its heavy atoms can change the masses markedly.", "Real 4f levels, which are left out, can lie within the gap, and then take the place of a band edge.", "The remaining notes are on the crystal's structure and ground state.", "Tm is calculated as trivalent, with its 4f electrons held in the core, so their moment and levels are left out. Its PAW file is pslibrary's, regenerated with an added f projector that was set by agreement with VASP.", "Tm's empty 4f level may really lie below the conduction band, and narrow the gap.", "The gap in r²SCAN+rVV10 is typically 20 to 30% too narrow, by our tests.", "With spin–orbit coupling a gap in r²SCAN+rVV10 is usually too narrow, so it needn't be nearer the real one than the gap without.", "The ground state's values with spin–orbit coupling are our DFT code's without it, plus the changes that VASP finds in r²SCAN, since our DFT code can't add it with our PAW files that hold 4f electrons in the core."], "caution": "The crystal's structure or ground state is in some doubt; see the notes after the results.", "values": {"electron_mass_mₑ": 0.47, "electron_masses_by_direction_mₑ": {"along a": 0.2, "along c": 0.98, "along b": 3.1}, "electron_density_of_states_mass_mₑ": 0.82, "effective_density_of_conduction_states_at_300_K_per_cm3": 1.8e+19, "conduction_bottom_at": "Γ", "distance_to_the_next_conduction_band_eV": 0.31, "hole_mass_mₑ": 0.43, "hole_masses_by_direction_mₑ": {"along a": 0.18, "along c": 1.2, "along b": 2.1}, "hole_density_of_states_mass_mₑ": 0.7, "effective_density_of_valence_states_at_300_K_per_cm3": 1.5e+19, "valence_top_at": "Γ", "distance_to_the_next_valence_band_eV": 0.11}, "structure": {"cell": {"a": 4.336, "b": 15.971, "c": 11.477}, "sites": [["Rb", "4c", 0, 0.2518, 0.25], ["Tm", "4a", 0, 0, 0], ["Zn", "4c", 0, 0.5389, 0.25], ["Te", "4c", 0, 0.9359, 0.25], ["Te", "8f", 0, 0.3729, 0.5567]], "relaxed_in": "r²SCAN+rVV10", "starting_structure": "a calculated one from the Open Quantum Materials Database"}, "ground_state": {"method": "r²SCAN+rVV10", "program": "our DFT code", "energy_above_hull_meV_per_atom": 0, "magnetic_order_without_4f_moments": "none"}, "notes_on_the_results": {"notes": ["The remaining notes are on the crystal's structure and ground state.", "The ground state's band edges weren't searched for again with spin–orbit coupling, so its gap with that may be too wide."]}, "run_times": {"this_property": ["Our DFT code, r²SCAN+rVV10 single point with band energies, 6 runs (12 atoms, 24 k-points): from 12 s (bands at 34 k-points) to 35 s (bands at 320 k-points) on 16 vCPUs (Intel Xeon), summing to 2.4 min.", "BoltzTraP2, band interpolation and Boltzmann transport (12 atoms, 7 bands, 608 irreducible k-points): 10 s on 4 vCPUs (AMD EPYC).", "Together these used 39 vCPU-minutes."]}}